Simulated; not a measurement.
{"formula": "NaW2O5(AsO4)", "space_group": "P2_12_12_1", "property": "point defect", "of": {"defect": "As vacancy"}, "method": {"name": "HSE06 supercell at one k-point, with the atoms held where r²SCAN left them after a search in PBEsol, and corrected for its size", "program": "VASP 6.6.1, with our DFT code for the band gap and the permittivities, and pydefect 0.10.1 for the correction"}, "notes": ["Charges from +1 to −5 were calculated, in a supercell of 104 atoms whose images lie 9.8 Å apart. There, at one mean-value k-point, away from Γ, VASP relaxed 62 defect structures with PBEsol, and then, with r²SCAN, the best at each charge that the defect held. A relaxation stops, often at its first step in the second functional, once it is predicted to gain under 4 meV more in the first or 8 meV in the second, and that gain is counted. One that runs out of steps may have up to 50 meV left. The size correction (after Kumagai and Oba) uses a static permittivity of 14 to 114 by axis.", "Each charge's spin was chosen at a k-point that splits degenerate levels, and in PBEsol unless another came close there, so a higher one may be the true one. Only the nearest neighbours are listed, so longer bonds may be left out.", "In such a compound of W, HSE06's gap may be too wide as well as too narrow, and the levels' depths err with it.", "The remaining notes are on the crystal's structure and ground state.", "The gap in r²SCAN is typically 20 to 30% too narrow, by our tests."], "caution": "Some of these results are doubtful; see the notes after them.", "structure": {"cell": {"a": 4.91, "b": 8.693, "c": 16.613}, "sites": [["Na", "4a", 0.18, 0.0179, 0.3908], ["W", "4a", 0.1116, 0.1091, 0.6547], ["W", "4a", 0.1389, 0.6178, 0.4567], ["As", "4a", 0.1308, 0.2292, 0.2293], ["O", "4a", 0.0131, 0.2709, 0.1381], ["O", "4a", 0.048, 0.7514, 0.8991], ["O", "4a", 0.1048, 0.649, 0.7457], ["O", "4a", 0.1048, 0.7521, 0.1965], ["O", "4a", 0.1295, 0.4466, 0.8708], ["O", "4a", 0.1356, 0.9726, 0.0822], ["O", "4a", 0.1542, 0.2028, 0.9781], ["O", "4a", 0.2195, 0.4987, 0.0285], ["O", "4a", 0.2206, 0.0453, 0.2437]], "relaxed_in": "r²SCAN", "starting_structure": "a calculated one from the Materials Project"}, "values": {"host_band_gap_eV": 3.22, "stable_charges": [1, 0, -1, -2, -5], "transition_levels": [{"charges": "+1/0", "above_valence_band_eV": 1.09, "below_conduction_band_eV": 2.13}, {"charges": "0/-1", "above_valence_band_eV": 1.7, "below_conduction_band_eV": 1.52}, {"charges": "-1/-2", "above_valence_band_eV": null, "below_conduction_band_eV": null}, {"charges": "-2/-5", "above_valence_band_eV": null, "below_conduction_band_eV": null}]}, "ground_state": {"method": "r²SCAN", "program": "our DFT code", "energy_above_hull_meV_per_atom": 0, "magnetic_order": "none"}, "notes_on_the_results": {"notes": ["VASP then ran HSE06 on seven of the defect's structures and on the perfect cell, with the atoms held. Those are the states that were stable in r²SCAN or might become so, and the hybrid hasn't tested any other charge. The valence-band top is the perfect cell's highest level, moved by r²SCAN's step from its k-point to the true top, and the gap of 3.2 eV is HSE06's by our DFT code. These values leave out spin–orbit coupling, which narrows the ground state's gap by 0.02 eV.", "A hybrid can put a charge's structures and spins in another order than r²SCAN does, and tends to favour bonds between anions. So any other one that r²SCAN had relaxed was to be repeated too, if by r²SCAN's differences of energy it would come within 0.2 eV of being stable in HSE06, or within 0.8 eV where it has more such bonds than r²SCAN's choice. That added four runs, at a charge of +1, 0 and −1. For the charge of +1, a state with one more such bond lies 0.02 eV below the first one that HSE06 ran, and takes its place. r²SCAN had put it 0.39 eV above its own choice.", "As the Fermi level rises through the gap, the defect's charge goes from +1 to 0, then −1, then −2, then −5. (+1/0) lies 1.09 eV above the valence-band top and 2.13 eV below the conduction-band bottom. (0/−1) lies 1.70 eV above the valence-band top and 1.52 eV below the conduction-band bottom.", "At a charge of −5, one O atom nearby moves 1.1 Å away from the site, and then has 1 As at 1.91 Å, 1 W at 1.93 Å, 1 O at 2.32 Å and 1 Na at 2.37 Å, while one other O atom moves 0.6 Å away from the site. At a charge of −2, with one unpaired electron and 93% of the atoms' spin on two O, its 4 nearest O (at first 1.66 to 1.70 Å away) move by up to 0.2 Å outwards and 0.3 Å inwards, and two O have formed a bond of 1.33 Å. At a charge of −1, with two unpaired electrons and 98% of the atoms' spin on two O, one O atom nearby moves 1.3 Å, and then has 1 O at 1.22 Å, while 2 other O atoms move 0.8 to 1.2 Å. At a charge of 0, with one unpaired electron and 95% of the atoms' spin on three O, one O atom nearby moves 1.8 Å, into the empty site, and then has 2 O at 1.34 to 1.39 Å. At a charge of +1, one O atom nearby moves 1.4 Å, into the empty site, and then has 2 O at 1.38 to 1.47 Å, while one other O atom moves 1.4 Å towards the site, and 4 atoms have between them formed 3 O–O bonds of 1.38 to 1.47 Å.", "At a charge of 0, HSE06 leaves a force of 1.4 eV/Å, net of any in the perfect cell, on an atom, so that state might gain up to some tenths of an eV by relaxing.", "Where this defect's charge is −4 or −5, an atom has left its site, or a carrier lies some way off, so the defect has no clear centre. The size correction's point charge is then put at whichever of several places, among the defect's parts, makes the correction largest. One point charge describes so extended a defect only roughly, so those energies and their levels are less sure.", "At a charge of −1 at least one starting structure didn't settle, or rearranged the whole cell, and is left out. At a charge of −3 or above, the vacancy's holes can bond the anions around it in many ways. So further starting structures brought those anions together, or moved one towards the empty site. The most promising new structures, if any, were also relaxed in r²SCAN, and count where it finds them clearly lower. A still lower one isn't ruled out. At a charge of −5 the correction for the cell's size is 0.1 eV. It takes the charge as a point, and hasn't been tested here at so high a charge, so what rests on that state is less sure than usual.", "At one or more charges, the potentials at the distant atoms, on which the correction for the supercell's size is aligned, disagree among themselves. So that correction is unusually uncertain there, and the values that it's likeliest to spoil aren't given."], "on_the_method": {"known_error": "This sort of defect wasn't checked systematically, but donors' levels deeper than 0.1 eV were 0.3 eV from measured ones on average, and anion vacancies' 0.5 eV."}}, "run_times": {"this_property": ["Our DFT code, r²SCAN single point (52 atoms, 12 k-points): 44 s on 4 vCPUs (AMD EPYC).", "Our DFT code, HSE06 single point (52 atoms, 18 k-points): 5.4 min on 32 vCPUs (AMD EPYC).", "Our DFT code, r²SCAN single point with band energies (52 atoms, 30 k-points, bands at 4 k-points): 25 s on 16 vCPUs (AMD EPYC).", "Our DFT code, r²SCAN DFPT Γ-point phonons, permittivity and Born charges with their ground state (52 atoms, 30 k-points, further k-points of its own for the field's response): 9.4 min on 16 vCPUs (AMD EPYC).", "pydefect, finite-size charge corrections, 78 runs: 2 to 5 s each on 4 vCPUs, summing to 4.1 min.", "Its runs, timed or not, include those on the perfect crystal, and the semilocal search for the defect's structures."]}}